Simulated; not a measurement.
{"formula": "Ta6Nb", "space_group": "R-3", "property": "plasma frequency and Fermi velocity", "method": {"name": "r²SCAN", "program": "The DFT code and BoltzTraP2 26.3.1", "known_error": "In our tests on 28 metals, its plasma frequencies missed the measured ones by 13% in the median and were mostly too high, most of all in the magnets Fe and FeSn, at 1.7 and 2.6 times the measured."}, "notes": ["BoltzTraP2 interpolated the bands from 6882 irreducible k-points. The sums over the Fermi surface are at 300 K, without spin–orbit coupling. The plasma frequency is Drude's, unscreened. All electrons are taken to have one mean free path λ, which isn't calculated. Correlations that make electrons heavier are left out."], "structure": {"cell": {"a": 12.365, "c": 2.863}, "sites": [["Ta", "18f", 0.0476, 0.2382, 0.6743], ["Nb", "3a", 0, 0, 0]], "relaxed_in": "r²SCAN", "starting_structure": "a calculated one from the Alexandria database"}, "values": {"plasma_frequency_eV": 7.25, "rms_fermi_velocity_1e5_m_per_s": 5.41, "resistivity_times_mean_free_path_1e-16_ohm_m2": 5.44, "lowest_plasma_frequency_eV": 7.19, "highest_plasma_frequency_eV": 7.28, "resistivity_times_mean_free_path_along_best_axis_1e-16_ohm_m2": 5.37, "resistivity_times_mean_free_path_along_worst_axis_1e-16_ohm_m2": 5.48}, "ground_state": {"method": "r²SCAN", "program": "dft", "energy_above_hull_meV_per_atom": 7, "magnetic_order": "none"}, "notes_on_the_results": {"notes": ["The plasma frequency is 7.28 eV in the ab plane and 7.19 along c, with a root mean square of 7.25. On their own k-mesh, these sums have 1.24 states per eV and atom at the Fermi level.", "The resistivity times λ is 5.48 × 10⁻¹⁶ Ω m² in the ab plane and 5.37 along c, with a harmonic mean of 5.44."]}, "run_times": {"this_property": ["r²SCAN single point with band energies (7 atoms, 350 k-points, bands at 122 k-points): 15 s on 4 vCPUs (AMD EPYC).", "r²SCAN single point with band energies, 12 runs (7 atoms, 350 k-points): from 8 s (bands at 320 k-points) to 24 s (bands at 1,721 k-points) on 16 vCPUs (AMD EPYC), summing to 3.1 min.", "BoltzTraP2, band interpolation and Boltzmann transport, 4 runs (7 atoms, 10 bands): from 10 s (122 irreducible k-points) to 51 s (2,256 irreducible k-points) on 4 vCPUs (AMD EPYC), summing to 92 s.", "BoltzTraP2, band interpolation and Boltzmann transport (7 atoms, 10 bands, 6,882 irreducible k-points): 2.5 min on 32 vCPUs (AMD EPYC).", "Together these used 2.3 vCPU-hours."]}}